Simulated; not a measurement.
{"formula": "Sr4BiNTe", "space_group": "Cmcm", "property": "refractive index and optical absorption", "method": {"name": "r²SCAN with spin–orbit coupling, by independent particles, with the shift that would give HSE06's gap without the coupling, and without excitons, local fields or phonons", "program": "dft", "known_error": "In our tests it missed 15 measured gaps of compounds of Tl, Pb or Bi by 0.4 eV on average, mostly too low, and eight refractive indices were 4% too high."}, "notes": ["Each transition is smeared by 0.1 eV, which limits how well an onset is placed.", "The remaining notes are on the crystal's structure and ground state.", "Without spin–orbit coupling, the gap in r²SCAN+rVV10 of a compound of Pb, Bi or Po can be far wider than the real one, as it is in PbTe and Bi₂Te₃.", "With spin–orbit coupling a gap in r²SCAN+rVV10 is usually too narrow, so it needn't be nearer the real one than the gap without."], "caution": "Some of these results are doubtful; see the notes after them.", "structure": {"cell": {"a": 7.21, "b": 16.919, "c": 7.213}, "sites": [["Sr", "4c", 0, 0.0905, 0.25], ["Sr", "4c", 0, 0.406, 0.25], ["Sr", "8d", 0.25, 0.25, 0], ["Bi", "4c", 0, 0.8917, 0.25], ["N", "4c", 0, 0.2529, 0.25], ["Te", "4c", 0, 0.609, 0.25]], "relaxed_in": "r²SCAN+rVV10", "starting_structure": "a calculated one from the Alexandria database"}, "values": {"refractive_index_at_long_wavelengths": 2.67, "electronic_permittivity": 7.14, "refractive_index_at_589_nm": 3.05, "refractive_index_at_589_nm_by_polarisation": {"along a": 3.07, "along b": 3.08, "along c": 3.02}, "birefringence_at_long_wavelengths": 0.092, "birefringence_at_589_nm": 0.067, "abbe_number": null, "onset_of_direct_absorption_at_1_per_μm_eV": 1.41, "onset_above_band_gap_eV": 0.46, "onset_of_direct_absorption_at_10_per_μm_eV": 2.29, "direct_absorption_at_589_nm_per_μm": 8.3, "efficiency_of_an_ideal_solar_cell_0.5_μm_thick_by_direct_absorption_percent": 19.5}, "ground_state": {"method": "r²SCAN+rVV10", "program": "dft", "energy_above_hull_meV_per_atom": 32, "magnetic_order": "none"}, "notes_on_the_results": {"notes": ["Every transition is moved up by 0.44 eV, which without the coupling would make the least direct gap 1.39 eV, as in HSE06. The coupling narrows r²SCAN's least direct gap by 0.08 eV, to 0.87 eV, which the shift makes 1.31 eV. It narrows r²SCAN's band gap by 0.20 eV, and the same change turns the 1.16 eV in HSE06 into 0.96 eV.", "Some polarisation reaches 1 per μm at 1.36 eV, and at 1.76 eV all of them do, a spread of 0.40 eV. By axis, it is first reached at 1.37 eV along a, 1.76 eV along b and 1.36 eV along c.", "Up to 8 eV, the mean ε₂, smoothed by 0.1 eV, has peaks of 7.7 at 3.5 eV and 7.4 at 5.1 eV.", "Light of 589 nm lies above the direct gap, so the index there is the real part of a complex one, which we haven't tested and which can change fast with the wavelength. The mean index rises by 0.1334 from 656 to 486 nm, for an Abbe number of 15.4, which doesn't count, since the crystal absorbs at or near those wavelengths.", "Sunlight (AM1.5G) offers 50.6 mA/cm² above the band gap of 0.96 eV, of which a film 500 nm thick on a mirror, with no reflection at its front, absorbs 32.3 by direct transitions. With only the radiative loss of a perfect absorber with that gap, a film's efficiency would be 19.5%. With so indirect a gap a real film also absorbs with a phonon's help, as silicon does, and could be far more efficient.", "Without the coupling, by the same functional and shift, absorption would reach 1 per μm at 1.68 eV, which is 0.52 eV above its band gap of 1.16 eV; the spread between polarisations would be 0.50 eV; at 589 nm the absorption would be 5.2 per μm and the index 3.07; a film's efficiency would be 20.5%.", "HSE06's own gap with the coupling is 0.81 eV, where this spectrum takes 0.96."]}, "run_times": {"this_property": ["r²SCAN single point, 2 runs (14 atoms): 13 s (24 k-points) and 24 s (90 k-points) on 4 vCPUs (AMD EPYC).", "r²SCAN single point with band energies (14 atoms, 75 k-points, bands at 63 k-points): 16 s on 16 vCPUs (AMD EPYC).", "r²SCAN single point with band energies (14 atoms, 75 k-points, bands at 8 k-points): 26 s on 4 vCPUs (AMD EPYC).", "HSE06 single point (14 atoms, 36 k-points): 20 s on 16 vCPUs (AMD EPYC).", "r²SCAN+SOC single point with band energies (14 atoms, 36 k-points, with a search for the band edges over many further k-points): 21 s on 16 vCPUs (AMD EPYC).", "r²SCAN+SOC ground state and band symmetries (14 atoms, 4×4×4 k-mesh): 1.7 min on 16 vCPUs (AMD EPYC).", "r²SCAN+SOC single point with independent-particle optics (14 atoms, 162 k-points, 1,296-point k-mesh for the optics, 386 bands): 18 min on 16 vCPUs (AMD EPYC).", "r²SCAN single point with independent-particle optics (14 atoms, 162 k-points, 1,296-point k-mesh for the optics, 193 bands): 87 s on 16 vCPUs (AMD EPYC).", "r²SCAN single point with independent-particle optics (14 atoms, 90 k-points, 193 bands, k·p interpolation between the k-points): 2.5 min on 4 vCPUs (AMD EPYC).", "Together these used 6.1 vCPU-hours."]}}